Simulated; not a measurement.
{"formula": "Sc3Ge7", "space_group": "Cmmm", "property": "surface energy and work function", "of": {"face": "(1 1 0)", "termination": "half a plane of Ge, with Ge at 0.36 Å and Sc at 0.71 Å beneath it as cut"}, "method": {"name": "r²SCAN on a slab", "program": "dft", "known_error": "In our r²SCAN tests, work functions were 0.2 eV too low on average and up to 0.7 (37 faces of 16 crystals), and five elements' mean surface energies within 21% of measurement; compounds' are untested."}, "notes": ["The surface stress is rough: in our test on one face of a metal, it went from 0.8 to 1.9 N/m with the mesh and the thickness.", "The cut leaves half of one plane on each side, and a face that ends in a whole plane can have very different values.", "The cut breaks 20.9 Sc–Ge (2.74 to 3.00 Å), 18.8 Ge–Ge (2.54 to 3.02 Å) and 2.1 Sc–Sc (3.65 Å) bonds per nm², for the two new faces together.", "The slab is bare and stoichiometric. A learned potential (PET-OMat) chose its cut and starting positions, from which r²SCAN relaxed it, with its middle held. A reconstruction may have been missed, and no other thickness was tried."], "values": {"surface_energy_J_per_m2": 0.92, "work_function_eV": 4.22, "tensile_surface_stress_averaged_over_directions_N_per_m": 1.6, "outer_atoms_move_out_from_slab_middle_A": {"Ge": 0.16}}, "structure": {"cell": {"a": 3.843, "b": 24.123, "c": 3.91}, "sites": [["Sc", "2a", 0, 0, 0], ["Sc", "4j", 0, 0.3144, 0.5], ["Ge", "2c", 0.5, 0, 0.5], ["Ge", "4i", 0, 0.2156, 0], ["Ge", "4i", 0, 0.4045, 0], ["Ge", "4j", 0, 0.0944, 0.5]], "relaxed_in": "r²SCAN", "starting_structure": "a calculated one from the Open Quantum Materials Database", "slab": {"atoms": 60, "thickness_A": 11.4, "surface_cell": {"a": 7.82, "b": 12.21, "gamma": 90.0}}}, "ground_state": {"method": "r²SCAN", "program": "dft", "energy_above_hull_meV_per_atom": 83, "magnetic_order": "none"}, "notes_on_the_results": {"notes": ["Another cut of this face gives 0.9 J/m², as the mean of its two sides."]}, "run_times": {"this_property": ["The learned potential PET-OMat, first guess at the structure, which DFT may not use (10 atoms): 9 s on 4 vCPUs (AMD EPYC).", "The learned potential PET-OMat, screening and relaxations of candidate slabs, 3 runs (at most 112 atoms): from 49 s (1 face) to 4.2 min (14 faces) on 16 vCPUs, summing to 5.9 min.", "r²SCAN relaxation in a fixed cell, 5 runs (cell with vacuum): from 17 s (10 atoms, 100 k-points, 5 steps) to 1.7 min (60 atoms, 15 k-points, 7 steps) on 16 vCPUs (Intel Xeon), summing to 5.3 min.", "r²SCAN single point (10 atoms, 210 k-points, cell with vacuum): 62 s on 4 vCPUs (Intel Xeon).", "r²SCAN single point, 9 runs: from 34 s (10 atoms, 1,260 k-points) to 1.7 min (30 atoms, 70 k-points, cell with vacuum) on 16 vCPUs (Intel Xeon), summing to 9.1 min.", "Together these used 5.5 vCPU-hours.", "These runs were for 5 cuts of its faces together."]}}